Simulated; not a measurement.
{"formula": "Y11Au4Al9", "space_group": "Cmmm", "property": "electric field gradients and quadrupole couplings", "method": {"name": "r²SCAN", "program": "dft", "known_error": "These runs use's own PAW data, which differ from the ground state's."}, "notes": ["The gradients are for atoms at rest. Vzz is the tensor's principal value of largest size. A coupling is the size of eQVzz/h, for the isotope's tabulated quadrupole moment Q (Stone, IAEA, INDC(NDS)-0833, 2021). A site's number counts its element's sites in the structure's order.", "Spin–orbit coupling is left out, which can move the gradients at and beside Au. In our tests it moved some heavy elements' by next to nothing, and Bi's in Bi₂Se₃ by over half."], "caution": "Some of these results are doubtful; see the notes after them.", "structure": {"cell": {"a": 14.206, "b": 21.439, "c": 3.645}, "sites": [["Y", "2a", 0, 0, 0], ["Y", "4g", 0.2992, 0, 0], ["Y", "4i", 0, 0.1627, 0], ["Y", "4i", 0, 0.3672, 0], ["Y", "8p", 0.2344, 0.1753, 0], ["Au", "8q", 0.1542, 0.3987, 0.5], ["Al", "2c", 0.5, 0, 0.5], ["Al", "8q", 0.1021, 0.2643, 0.5], ["Al", "8q", 0.143, 0.0706, 0.5]], "relaxed_in": "r²SCAN", "starting_structure": "a guess, made by putting other elements into a known structure and scaling its cell"}, "values": {"sites": {"Y1": {"Vzz_1e21_V_per_m2": -3.45, "asymmetry": 0.96}, "Y2": {"Vzz_1e21_V_per_m2": 6.46, "asymmetry": 0.6}, "Y3": {"Vzz_1e21_V_per_m2": 2.34, "asymmetry": 0.27}, "Y4": {"Vzz_1e21_V_per_m2": 6.18, "asymmetry": 0.57}, "Y5": {"Vzz_1e21_V_per_m2": 5.05, "asymmetry": 0.11}, "Au": {"Vzz_1e21_V_per_m2": 23.4, "asymmetry": 0.4, "Vzz_axis": "along c", "isotope": "197Au", "quadrupole_coupling_size_MHz": 309, "highest_NQR_line_MHz": 159}, "Al1": {"Vzz_1e21_V_per_m2": 0.74, "asymmetry": 0.18, "isotope": "27Al", "quadrupole_coupling_size_MHz": 2.61, "highest_NQR_line_MHz": 0.777}, "Al2": {"Vzz_1e21_V_per_m2": 1.29, "asymmetry": 0.42, "isotope": "27Al", "quadrupole_coupling_size_MHz": 4.59, "highest_NQR_line_MHz": 1.33}, "Al3": {"Vzz_1e21_V_per_m2": 0.97, "asymmetry": 0.8, "isotope": "27Al", "quadrupole_coupling_size_MHz": 3.45, "highest_NQR_line_MHz": 0.944}}}, "ground_state": {"method": "r²SCAN", "program": "dft", "energy_above_hull_meV_per_atom": 54, "magnetic_order": "none"}, "notes_on_the_results": {"notes": ["By Löwdin's projections in the DFT code, Au's d orbitals hold 9.51 electrons, and dxy + dx²−y² − (dxz + dyz)/2 − dz² is −0.01, with z along the axis of Vzz. These counts move charge from anions to cations, so they compare only between sites with like neighbours, and to about 0.03 electron. A positive imbalance makes Vzz more positive, but uneven p orbitals, which aren't counted, often outweigh it.", "The gradient at Au is less sure than the known error says. Those of linear gold(I) were 11 to 38% too small, and those of square-planar gold(III) up to 1.9 mm/s off, most of all where the measured one is near zero.", "At Y1, Y2, Y3, Y4, Y5, Al1, Al2 and Al3, a coarser mesh of k-points may change the gradient by up to a quarter, or by 0.04 × 10²¹ V/m² where it is small.", "Where the asymmetry is near 1, Vzz's sign and axis say little."]}, "run_times": {"this_property": ["r²SCAN single point with electric field gradients (24 atoms, 330 k-points): 2.4 min on 4 vCPUs (Intel Xeon).", "r²SCAN single point with electric field gradients on a coarser k-mesh as a check (24 atoms, 168 k-points): 1.8 min on 4 vCPUs (Intel Xeon).", "r²SCAN single point (24 atoms, 168 k-points): 31 s on 16 vCPUs (Intel Xeon).", "Together these used 25 vCPU-minutes."]}}